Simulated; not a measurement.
{"subject": "A step of wet etching: the Si–Si bond of Si(SiH₃)(OH)₂–SiH₃, attacked in water by HF, with 2 further water molecules", "context": "The cluster is a free molecule that stands for one site of silicon, with no lattice to hold it. The etchant is met in dilute HF. Clusters and etchants are crossed systematically, so this needn't be a workable etch, and one step's rate isn't a film's etch rate.", "cluster_smiles": "O[Si:1](O)([SiH3])[SiH3:2]", "etchant_smiles": "[FH:3]", "numbered_atoms": "1 is the centre, 2 leaves it, and 3 or an atom like it attacks. Protons on N, O, S and halogens are free to move, so the names are of the starting forms.", "total_charge": 0, "method": {"search": "A learned potential (OrbMol-v2), with a correction for the solvent that we fitted to DFT, searched at random for the complexes, intermediates and saddles, with protons passing directly or by way of the other molecules. It kept only paths on which the named etchant breaks the named bond, though a water may bind the centre too, and which leave the cluster's other bonds whole. So an attack by another of the molecules, on another bond or on a capping group may be faster. Most of that search ran on a quicker network that we taught to copy the potential, which then refined the lowest. All structures are closed shells, so no path by way of radicals, or of the solid's own electrons and holes, was searched.", "structures_and_vibrations": "B3LYP-D4 in PySCF, in a C-PCM continuum of water with SMD's radii (but at least 2 Å for metals), then converged the lowest candidates, followed each saddle downhill to both its ends by relaxations in short steps, and gave the vibrations, by differences of its forces. Its basis is def2-SVP on H to F, and def2-TZVP on heavier atoms without the main groups' f functions, with diffuse functions on N, chalcogens and halogens. Every structure, vibration and energy here is from DFT or beyond. ", "energies": "Final energies are single points by PySCF, in the def2-TZVPD basis with density fitting, in SMD's continuum of water at 25 °C, with SMD18's radii for Br and I and at least 2 Å for each metal. Elements past Kr have def2's scalar-relativistic core potentials, and there is no other relativity, no spin–orbit coupling and no counterpoise correction. The second continuum is C-PCM, with 1.2 times the van der Waals radii (1.32 Å for H, and at least 2.4 Å for metals) and no surface tensions. The values in a vacuum are on the same structures. There most ions with two or more negative charges don't bind their last electrons, which only the basis holds in. CCSD(T) is a composite estimate of its basis limit in a vacuum, with ωB97M-V's solvation energy added: Hartree–Fock in quadruple zeta, MP2's correlation extrapolated from triple and quadruple zeta (both by PySCF), and Psi4's DLPNO-CCSD(T) less its local MP2 in triple zeta, with its normal cut-offs, but for a tight one on pairs and looser ones on triples. The bases are jun-cc-pV(n+d)Z for H, B to F and Al to Cl, cc-pwCVnZ for the d block, and aug-cc-pwCVnZ less its highest diffuse shell for the heavier p block, with core potentials from Cu on. The d block's outer cores and the heavier p block's d shells are correlated, and other cores are frozen. On 14 small reactions of ours, the local approximation was 0.014 eV (0.6% of their mean size) from canonical CCSD(T) on average, and at most 0.04 eV (3%), and bound every complex a little too weakly.", "charges_and_bond_orders": "Charges, Wiberg's bond orders (both in intrinsic atomic orbitals) and frontier levels are ωB97M-V's in SMD. Atoms are numbered by their lines in that point's own structure, and angles are in degrees.", "free_energies": "A free energy adds to each method's energy the zero-point and thermal terms of a rigid rotor and harmonic oscillator, with Grimme's free-rotor entropy for soft modes, at 1 mol/L. Each state is the lowest arrangement that was found for it, with no symmetry number or entropy of conformers, so values are for one bond. Changes of conformer and of hydrogen bonds, the moves of protons away from an intermediate's centre or within the reactants' and products' complexes, and a metal's uptake of water are all taken to be fast.", "barriers_and_rates": "The barrier is the largest rise in free energy along the path, from the separate reactants, their complex, or any intermediate that is reached before that rise's top. B3LYP-D4, with estimated thermal terms, judges which minima off the path are so reached. But where such a minimum seemed deep enough to raise the barrier, and its way in lay within about 30 kJ/mol of that top, ωB97M-V at 25 °C settles it for all methods. Every method's barrier is along the path that is lowest by ωB97M-V, which needn't be its own lowest. Rates are Eyring's, with no tunnelling or recrossing. The continuum is that of pure water at 25 °C at every temperature, which is a rough stand-in for a hot or concentrated bath, and its own entropy is counted in the energy. Bringing molecules together costs a gas's entropy here, so a barrier from the separate reactants probably grows too fast with temperature, by roughly 15 kJ/mol in 100 K, and these rates give no reliable activation energy."}, "known_errors": "These calculations missed their check against measurements, in every method. On 31 measured rates of molecules in water, ωB97M-V's barriers are 13 kJ/mol (17%) off on average, which is over a hundredfold in rate. It orders 49 of 53 clearly different pairs of molecules' rates rightly, but its differences are about as far off as the measured ones are large. Against 19 etch rates of Si, Ge and their compounds, each taken as one site's barrier, it's 27 kJ/mol (30%) off, and orders only 16 of 21 clear pairs rightly, so it doesn't predict selectivities. Its 22 activation energies are 30 kJ/mol (51%) too low on average. No molecule tested an oxidation, fluoride's attack on Si, or any bond of Si or Ge but Si–O, and nothing tested HfO₂, ZrO₂, a low-k film or any III–V compound but AlN. For Si–Si and Si–H bonds, ωB97M-V's barriers are 4 kJ/mol (5%) off on average against five etch rates of silicon, in baths with no oxidant. In our own tests, three new searches in place of the one, with an earlier and less thorough way of following them up, moved 102 barriers by 4 kJ/mol (6%) on average, 13 of them by over 10, and by at most 26. Converging and vibrating the structures again in a triple-zeta basis on every atom moved 21 smaller cases' barriers by 1.2 kJ/mol (1.4%) on average, and by at most 4. The forces leave out the grid's response. Adding it, on a finer grid, moved 34 structures' free energies by 0.3 kJ/mol on average (0.4% of a typical barrier), and by at most 3.", "separate_reactants": {"about": "The zero of every level is the cluster alone at 1 mol/L, and the etchant together with its waters at 1 mol/L, each in the continuum.", "cluster": {"centre": "Si2", "centre's_charge": 1.08, "centre's_neighbours": [{"atoms": "Si2–Si5", "group": "SiH₃, which leaves", "length_ang": 2.353, "bond_order": 0.93, "charge": 0.33}, {"atoms": "Si2–O1", "group": "OH", "length_ang": 1.664, "bond_order": 0.75, "charge": -0.91, "hydrogen_bonds_accepted": 0, "angle_from_the_leaving_atom": 111}, {"atoms": "Si2–O3", "group": "OH", "length_ang": 1.664, "bond_order": 0.75, "charge": -0.91, "hydrogen_bonds_accepted": 0, "angle_from_the_leaving_atom": 104}, {"atoms": "Si2–Si4", "group": "SiH₃", "length_ang": 2.353, "bond_order": 0.93, "charge": 0.33, "angle_from_the_leaving_atom": 115}], "highest_filled_eV": -9.265, "lowest_empty_eV": 0.773}, "etchant_with_its_waters": {"molecules": "HF + 2 H₂O", "highest_filled_eV": -11.916}}, "mechanism": "associative: the centre takes a new group, and the bond breaks afterwards", "lowest_path_found": [{"point": "the reactants' complex", "molecules": "Si₃H₈O₂ + HF + 2 H₂O", "free_energy_at_25_C_kJ_per_mol": {"ωB97M-V": 19.4, "PBE0-D3(BJ)": 14.3, "r²SCAN-D4": 12.5, "LC-ωPBE-D3(BJ)": 19.9, "CCSD(T)": 22.2, "ωB97M-V in C-PCM": 21.2}, "energy_without_thermal_terms_by_ωB97M-V_kJ_per_mol": -34.3, "centre": "Si2", "centre's_charge": 1.06, "centre's_neighbours": [{"atoms": "Si2–Si5", "group": "SiH₃, which leaves", "length_ang": 2.353, "bond_order": 0.94, "charge": 0.34}, {"atoms": "Si2–O1", "group": "OH", "length_ang": 1.681, "bond_order": 0.71, "charge": -0.87, "hydrogen_bonds_accepted": 1, "angle_from_the_leaving_atom": 110}, {"atoms": "Si2–O3", "group": "OH", "length_ang": 1.648, "bond_order": 0.79, "charge": -0.93, "hydrogen_bonds_accepted": 0, "angle_from_the_leaving_atom": 106}, {"atoms": "Si2–Si4", "group": "SiH₃", "length_ang": 2.355, "bond_order": 0.93, "charge": 0.32, "angle_from_the_leaving_atom": 115}]}, {"point": "saddle 1", "what": "Between the two ends of its descents, Si2–F6 forms, H17 moves from O8 to O7 and H20 moves from F6 to O8.", "unstable_mode_per_cm": "501i", "that_mode_mostly_changes": ["O7–H17", "O8–H17"], "free_energy_at_25_C_kJ_per_mol": {"ωB97M-V": 57.9, "PBE0-D3(BJ)": 59.4, "r²SCAN-D4": 48.4, "LC-ωPBE-D3(BJ)": 62.7, "CCSD(T)": 73.2, "ωB97M-V in C-PCM": 70.3}, "energy_without_thermal_terms_by_ωB97M-V_kJ_per_mol": -1.4, "centre": "Si2", "centre's_charge": 1.12, "centre's_neighbours": [{"atoms": "Si2–Si5", "group": "SiH₃, which leaves", "length_ang": 2.349, "bond_order": 0.92, "charge": 0.33}, {"atoms": "Si2–O1", "group": "OH", "length_ang": 1.718, "bond_order": 0.65, "charge": -0.85, "hydrogen_bonds_accepted": 1, "angle_from_the_leaving_atom": 118}, {"atoms": "Si2–O3", "group": "OH", "length_ang": 1.745, "bond_order": 0.62, "charge": -0.95, "hydrogen_bonds_accepted": 0, "angle_from_the_leaving_atom": 95}, {"atoms": "Si2–Si4", "group": "SiH₃", "length_ang": 2.356, "bond_order": 0.91, "charge": 0.3, "angle_from_the_leaving_atom": 123}, {"atoms": "Si2–F6", "group": "F", "length_ang": 1.939, "bond_order": 0.31, "charge": -0.64, "hydrogen_bonds_accepted": 1, "angle_from_the_leaving_atom": 82}], "other_changing_bonds": [{"atoms": "F6–H20", "length_ang": 1.511, "bond_order": 0.15}, {"atoms": "O7–H17", "length_ang": 1.216, "bond_order": 0.41}, {"atoms": "O8–H17", "length_ang": 1.202, "bond_order": 0.42}]}, {"point": "intermediate 1", "what": "an adduct", "molecules": "Si₃H₈O₂F⁻ + H₃O⁺ + H₂O", "free_energy_at_25_C_kJ_per_mol": {"ωB97M-V": 54.6, "PBE0-D3(BJ)": 55.2, "r²SCAN-D4": 45.1, "LC-ωPBE-D3(BJ)": 58.8, "CCSD(T)": 68.5, "ωB97M-V in C-PCM": 63.6}, "energy_without_thermal_terms_by_ωB97M-V_kJ_per_mol": -10.8, "centre": "Si2", "centre's_charge": 1.14, "centre's_neighbours": [{"atoms": "Si2–Si5", "group": "SiH₃, which leaves", "length_ang": 2.356, "bond_order": 0.91, "charge": 0.3}, {"atoms": "Si2–O1", "group": "OH", "length_ang": 1.784, "bond_order": 0.55, "charge": -0.9, "hydrogen_bonds_accepted": 1, "angle_from_the_leaving_atom": 92}, {"atoms": "Si2–O3", "group": "OH", "length_ang": 1.733, "bond_order": 0.62, "charge": -0.83, "hydrogen_bonds_accepted": 1, "angle_from_the_leaving_atom": 118}, {"atoms": "Si2–Si4", "group": "SiH₃", "length_ang": 2.359, "bond_order": 0.91, "charge": 0.3, "angle_from_the_leaving_atom": 124}, {"atoms": "Si2–F6", "group": "F", "length_ang": 1.806, "bond_order": 0.4, "charge": -0.68, "hydrogen_bonds_accepted": 0, "angle_from_the_leaving_atom": 86}]}, {"point": "saddle 2", "what": "Between the two ends of its descents, Si2–Si5 breaks, H10 moves from O3 to Si5 and H17 moves from O7 to O3.", "unstable_mode_per_cm": "55i", "that_mode_mostly_changes": ["Si5–H10", "Si2–Si5"], "free_energy_at_25_C_kJ_per_mol": {"ωB97M-V": 78.7, "PBE0-D3(BJ)": 82.4, "r²SCAN-D4": 73.2, "LC-ωPBE-D3(BJ)": 99.7, "CCSD(T)": 92.5, "ωB97M-V in C-PCM": 92.1}, "energy_without_thermal_terms_by_ωB97M-V_kJ_per_mol": 21.2, "centre": "Si2", "centre's_charge": 1.54, "centre's_neighbours": [{"atoms": "Si2–Si5", "group": "SiH₃, which leaves", "length_ang": 3.471, "bond_order": 0.1, "charge": -0.28}, {"atoms": "Si2–O1", "group": "OH", "length_ang": 1.655, "bond_order": 0.73, "charge": -0.88, "hydrogen_bonds_accepted": 1, "angle_from_the_leaving_atom": 82}, {"atoms": "Si2–O3", "group": "OH", "length_ang": 1.665, "bond_order": 0.7, "charge": -0.87, "hydrogen_bonds_accepted": 1, "angle_from_the_leaving_atom": 70}, {"atoms": "Si2–Si4", "group": "SiH₃", "length_ang": 2.334, "bond_order": 0.92, "charge": 0.33, "angle_from_the_leaving_atom": 76}, {"atoms": "Si2–F6", "group": "F", "length_ang": 1.623, "bond_order": 0.61, "charge": -0.59, "hydrogen_bonds_accepted": 0, "angle_from_the_leaving_atom": 171}], "other_changing_bonds": [{"atoms": "Si5–H10", "length_ang": 2.42, "bond_order": 0.12}, {"atoms": "O7–H17", "length_ang": 1.021, "bond_order": 0.66}]}, {"point": "the products' complex", "molecules": "Si₂H₅O₂F + SiH₄ + 2 H₂O", "free_energy_at_25_C_kJ_per_mol": {"ωB97M-V": -118.6, "PBE0-D3(BJ)": -95.6, "r²SCAN-D4": -112.1, "LC-ωPBE-D3(BJ)": -101.5, "CCSD(T)": -114.4, "ωB97M-V in C-PCM": -116.2}, "energy_without_thermal_terms_by_ωB97M-V_kJ_per_mol": -166.0, "centre": "Si2", "centre's_charge": 1.57, "centre's_neighbours": [{"atoms": "Si2–Si5", "group": "SiH₄, which leaves", "length_ang": 4.167, "bond_order": 0, "charge": 0.57}, {"atoms": "Si2–O1", "group": "OH", "length_ang": 1.626, "bond_order": 0.81, "charge": -0.94, "hydrogen_bonds_accepted": 0}, {"atoms": "Si2–O3", "group": "OH", "length_ang": 1.628, "bond_order": 0.8, "charge": -0.92, "hydrogen_bonds_accepted": 0}, {"atoms": "Si2–Si4", "group": "SiH₃", "length_ang": 2.335, "bond_order": 0.93, "charge": 0.32}, {"atoms": "Si2–F6", "group": "F", "length_ang": 1.636, "bond_order": 0.59, "charge": -0.6, "hydrogen_bonds_accepted": 0}]}], "barrier": {"at_25_C_kJ_per_mol": {"ωB97M-V": 78.7, "PBE0-D3(BJ)": 82.4, "r²SCAN-D4": 73.2, "LC-ωPBE-D3(BJ)": 99.7, "CCSD(T)": 92.5, "ωB97M-V in C-PCM": 92.1}, "range_over_the_methods_kJ_per_mol": 26.5, "that_range_as_percent_of_ωB97M-V's_barrier": 34, "by_ωB97M-V_it_runs": "from the separate reactants to saddle 2", "its_parts_by_ωB97M-V_kJ_per_mol": {"energy_in_a_vacuum": 53.4, "the_continuum": -32.2, "zero_point_energy": 6.4, "thermal_enthalpy": -2.9, "minus_T_times_entropy": 54.0}, "the_same_rise_by_the_structures'_B3LYP-D4_kJ_per_mol": 99.3}, "rates": [{"celsius": 25, "barrier_by_ωB97M-V_kJ_per_mol": 78.7, "log10_of_the_rate_per_second_with_1_mol_per_L_of_etchant": {"ωB97M-V": -1.0, "PBE0-D3(BJ)": -1.6, "r²SCAN-D4": 0.0, "LC-ωPBE-D3(BJ)": -4.7, "CCSD(T)": -3.4, "ωB97M-V in C-PCM": -3.3}, "log10_of_the_dilute_rate_constant_from_the_separate_reactants_by_ωB97M-V_L_per_mol_s": -1.0}, {"celsius": 80, "barrier_by_ωB97M-V_kJ_per_mol": 88.9, "log10_of_the_rate_per_second_with_1_mol_per_L_of_etchant": {"ωB97M-V": -0.3, "PBE0-D3(BJ)": -0.8, "r²SCAN-D4": 0.5, "LC-ωPBE-D3(BJ)": -3.4, "CCSD(T)": -2.3, "ωB97M-V in C-PCM": -2.3}}], "other_minima": [{"point": "intermediate 2", "what": "an adduct", "molecules": "Si₃H₉O₂F + 2 H₂O", "free_energy_at_25_C_kJ_per_mol": {"ωB97M-V": 15.4, "PBE0-D3(BJ)": 22.9, "r²SCAN-D4": 16.9, "LC-ωPBE-D3(BJ)": 20.8, "CCSD(T)": 23.5, "ωB97M-V in C-PCM": 21.0}, "energy_without_thermal_terms_by_ωB97M-V_kJ_per_mol": -38.0, "centre": "Si2", "centre's_charge": 1.12, "centre's_neighbours": [{"atoms": "Si2–Si5", "group": "SiH₃, which leaves", "length_ang": 2.356, "bond_order": 0.92, "charge": 0.32}, {"atoms": "Si2–O1", "group": "OH₂", "length_ang": 2.033, "bond_order": 0.32, "charge": -0.74, "hydrogen_bonds_accepted": 0, "angle_from_the_leaving_atom": 89}, {"atoms": "Si2–O3", "group": "OH", "length_ang": 1.681, "bond_order": 0.72, "charge": -0.91, "hydrogen_bonds_accepted": 0, "angle_from_the_leaving_atom": 120}, {"atoms": "Si2–Si4", "group": "SiH₃", "length_ang": 2.357, "bond_order": 0.92, "charge": 0.31, "angle_from_the_leaving_atom": 122}, {"atoms": "Si2–F6", "group": "F", "length_ang": 1.735, "bond_order": 0.47, "charge": -0.65, "hydrogen_bonds_accepted": 0, "angle_from_the_leaving_atom": 91}], "imaginary_modes_counted_as_real_per_cm": ["38i"]}], "net_reaction": {"about": "That bond's reaction with the neutral reagent, between separate molecules in the continuum with no explicit water, each at 1 mol/L but for water, which is pure. Against eight measured equilibria, ωB97M-V's net reactions are 28 kJ/mol (109%) too favourable for the four in which HF replaces a borate's OH, and 6 (47%) off on average for the rest. Against the NBS tables (Wagman et al., J. Phys. Chem. Ref. Data 11, Suppl. 2, 1982), ωB97M-V in SMD hydrates a lone HF 14 kJ/mol (43%) too weakly, and a water 4 kJ/mol (16%) too strongly, which by itself makes the side with HF too high.", "smiles": "F + O[Si](O)([SiH3])[SiH3] >> O[Si](O)(F)[SiH3] + [SiH4]", "free_energy_at_25_C_kJ_per_mol": {"ωB97M-V": -163.4, "PBE0-D3(BJ)": -140.1, "r²SCAN-D4": -158.7, "LC-ωPBE-D3(BJ)": -147.7, "CCSD(T)": -158.3, "ωB97M-V in C-PCM": -165.0}, "energy_without_thermal_terms_by_ωB97M-V_kJ_per_mol": -156.4}, "other_saddles_or_held_points": {"about": "These are the structures' own B3LYP-D4 energies, with no thermal terms, above the reactants' complex. None is on the paths above.", "list": [{"between": ["the reactants' complex", "intermediate 2"], "is_a_saddle": true, "energy_kJ_per_mol": 62.4, "changing_bonds_ang": ["O–H 1.11", "Si–F 2.48", "F–H 1.43", "O–H 1.04", "O–H 1.34"]}, {"between": ["the products' complex", "an intermediate with the bond broken and a new group on the centre"], "is_a_saddle": true, "energy_kJ_per_mol": 77.3, "changing_bonds_ang": ["O–H 1.17", "Si–H 1.91"]}, {"between": ["intermediate 2", "an intermediate with the bond broken and a new group on the centre"], "is_a_saddle": true, "energy_kJ_per_mol": 96.1, "changing_bonds_ang": ["Si–Si 3.46", "O–H 1.08", "O–H 1.38"]}, {"between": ["the products' complex", "intermediate 2"], "is_a_saddle": true, "energy_kJ_per_mol": 98.3, "changing_bonds_ang": ["Si–Si 3.27", "O–H 1.06", "Si–H 2.58", "O–H 1.43"]}, {"between": ["the products' complex", "a side reaction's product"], "is_a_saddle": true, "energy_kJ_per_mol": 100.3, "changing_bonds_ang": ["Si–Si 3.47", "Si–H 2.46"]}]}, "starts_in_the_search": 8727, "series": ["Si–SiH₃, with OH or SiH₃ on the centre, in which what changes is the number of SiH₃ groups on the centre", "Si(SiH₃)–SiH₃, with H or OH on the centre, in which what changes is the number of OH groups on the centre", "Si(SiH₃)–SiH₃, with OH or F on the centre, in which what changes is the number of F groups on the centre", "M(OH)₂ with two M′H₃ groups, one of which leaves, in which what changes is the elements M and M′", "Si(SiH₃)(OH)₂–SiH₃ with each etchant"], "structures_ang": {"the separate cluster": ["O -1.272 -1.494 0.429", "Si -0.250 -0.180 0.429", "O -0.117 0.490 1.946", "Si -1.259 1.321 -1.077", "Si 1.951 -0.820 -0.104", "H -1.014 -2.288 0.924", "H -0.899 0.903 2.347", "H -2.605 1.724 -0.587", "H -0.422 2.542 -1.217", "H -1.409 0.693 -2.417", "H 2.867 0.349 -0.034", "H 1.998 -1.378 -1.482", "H 2.433 -1.861 0.844"], "the reactants' complex": ["O -1.370 -0.699 0.597", "Si 0.275 -0.993 0.415", "O 0.654 -1.348 -1.149", "Si 1.269 1.027 1.106", "Si 0.883 -2.881 1.681", "F -1.414 2.320 -2.191", "O 0.727 0.731 -2.832", "O -2.490 1.650 -0.137", "H -1.997 -1.434 0.499", "H -0.014 1.335 -2.609", "H 2.746 0.934 0.961", "H 0.783 2.169 0.288", "H 0.953 1.299 2.534", "H 0.157 -4.088 1.201", "H 0.552 -2.667 3.115", "H 2.345 -3.129 1.565", "H -2.109 0.785 0.170", "H 1.530 1.253 -2.679", "H 0.685 -0.592 -1.800", "H -1.858 2.044 -1.311", "H -2.308 2.285 0.575"], "saddle 1": ["O 0.034 -1.544 0.072", "Si -0.729 -0.174 0.773", "O -1.045 -0.909 2.324", "Si 0.745 1.536 1.445", "Si -2.995 0.196 0.277", "F -0.509 0.635 -0.976", "O 2.185 -1.482 -1.382", "O 1.541 0.588 -2.430", "H 0.025 -2.307 0.671", "H -0.271 -1.083 2.880", "H 0.083 2.870 1.355", "H 1.958 1.603 0.580", "H 1.225 1.395 2.853", "H -3.950 -0.302 1.310", "H -3.268 1.654 0.116", "H -3.375 -0.453 -1.011", "H 1.951 -0.443 -1.970", "H 1.360 -1.588 -0.797", "H 2.184 -2.224 -2.011", "H 0.701 0.722 -1.878", "H 2.150 1.311 -2.199"], "intermediate 1": ["O 0.884 0.904 -0.004", "Si 0.201 -0.595 -0.688", "O 0.104 -1.317 0.885", "Si 2.076 -1.152 -2.007", "Si -1.705 0.524 -1.502", "F -0.557 -2.100 -1.340", "O -0.429 2.198 1.866", "O -0.738 -0.045 2.881", "H 1.781 0.822 0.356", "H -0.366 -0.622 2.083", "H 1.756 -0.995 -3.457", "H 2.485 -2.575 -1.820", "H 3.287 -0.316 -1.750", "H -1.762 1.989 -1.225", "H -1.822 0.365 -2.981", "H -2.945 -0.071 -0.921", "H -0.263 -2.215 0.857", "H -1.251 2.576 1.515", "H 0.066 1.816 1.074", "H -0.662 0.964 2.538", "H -0.140 -0.156 3.642"], "saddle 2": ["O -0.605 1.016 -0.954", "Si -0.154 -0.577 -0.989", "O 1.058 -0.898 0.106", "Si -1.906 -2.117 -1.035", "Si -1.435 -0.483 2.236", "F 0.668 -0.622 -2.387", "O 2.972 0.844 0.315", "O 1.609 2.719 -0.580", "H -1.234 1.276 -0.259", "H 0.588 -0.954 0.994", "H -2.213 -2.495 -2.443", "H -3.117 -1.512 -0.431", "H -1.508 -3.333 -0.286", "H -2.582 -1.381 2.671", "H -2.271 0.704 1.758", "H -1.062 0.076 3.603", "H 2.293 0.083 0.254", "H 3.724 0.620 -0.264", "H 2.469 1.699 -0.088", "H 0.770 2.250 -0.803", "H 1.937 3.086 -1.417"], "the products' complex": ["O 1.448 -0.036 1.339", "Si 1.652 0.505 -0.181", "O 0.278 1.004 -0.897", "Si 2.721 -1.084 -1.515", "Si -1.753 -1.816 -0.798", "F 2.643 1.803 -0.085", "O -1.823 1.978 0.500", "O -0.750 0.636 2.672", "H -2.658 1.622 0.155", "H -2.626 -0.636 -0.587", "H 2.907 -0.557 -2.892", "H 4.053 -1.418 -0.945", "H 1.900 -2.320 -1.578", "H -1.091 -1.722 -2.121", "H -2.585 -3.046 -0.757", "H -0.731 -1.886 0.272", "H 0.640 0.216 1.876", "H -0.579 1.244 3.408", "H -1.942 2.941 0.527", "H -0.478 1.401 -0.391", "H -1.224 1.172 1.996"], "intermediate 2": ["O -0.253 -0.323 1.129", "Si -0.089 1.188 -0.221", "O 0.452 2.040 1.123", "Si 1.503 -0.014 -1.477", "Si -2.400 1.006 -0.640", "F 0.034 2.552 -1.288", "O -1.144 -2.597 0.024", "O 2.069 -0.765 2.389", "H -0.575 -1.186 0.746", "H 0.702 2.952 0.914", "H 1.836 -1.362 -0.940", "H 1.016 -0.198 -2.873", "H 2.772 0.766 -1.558", "H -3.060 2.304 -0.319", "H -3.103 -0.059 0.124", "H -2.630 0.745 -2.089", "H 0.597 -0.516 1.616", "H -2.109 -2.562 -0.077", "H -0.808 -2.712 -0.880", "H 2.547 0.077 2.444", "H 2.644 -1.337 1.855"]}, "run_times": ["search by a learned potential (OrbMol-v2) plus a model of solvation, 3 runs (8 to 21 atoms): 25 to 832 s each on 16 vCPUs (AMD EPYC, Intel Xeon).", "convergence of saddles, with the descents to their ends, by B3LYP-D4 in C-PCM water, in PySCF, 7 runs (21 atoms): 404 to 1,036 s each on 8 vCPUs (AMD EPYC).", "relaxation of the lowest candidates by B3LYP-D4 in C-PCM water, in PySCF, 4 runs (21 atoms): 94 to 336 s each on 8 vCPUs (AMD EPYC, Intel Xeon).", "vibrations by B3LYP-D4 in C-PCM water, in PySCF, 6 runs (21 atoms): 336 to 546 s each on 16 vCPUs (AMD EPYC, Intel Xeon).", "def2-TZVPD single points in PySCF, in four functionals in SMD water, and in ωB97M-V also in C-PCM and a vacuum, 16 runs (2 to 21 atoms): 11 to 444 s each on 4 vCPUs (AMD EPYC, Intel Xeon).", "relaxation of the lowest candidates by B3LYP-D4 in C-PCM water, in PySCF, 5 runs (2 to 13 atoms): 12 to 106 s each on 4 vCPUs (AMD EPYC).", "vibrations by B3LYP-D4 in C-PCM water, in PySCF, 5 runs (2 to 13 atoms): 7 to 368 s each on 4 vCPUs (AMD EPYC).", "search by a learned potential (OrbMol-v2) plus a model of solvation, 3 runs (2 to 10 atoms): 11 to 263 s each on 4 vCPUs (AMD EPYC)."]}